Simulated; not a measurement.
{"formula": "Rb2ThF6", "space_group": "P-62m", "property": "Raman spectrum", "method": {"name": "harmonic modes at Γ, from force constants, Born charges and Raman tensors by perturbation theory in r²SCAN, with Placzek's formula for a powder's areas at 532 nm and 300 K, off resonance", "program": "The DFT code, with our own scripts for the modes, their symmetries and their areas", "known_error": "In our tests on 40 insulators, half of 110 measured Raman lines were met within 1.4%, and nine in ten within 7%; the line of largest area was the one that is measured strongest in 8 of 10 crystals (whose spectra we took from memory), and no efficiency was set against a measured one."}, "notes": ["Strongest means of largest area. Widths aren't calculated, and a narrow line may stand taller.", "Only a few kinds of bond are examined in naming a mode's motion, so it may also stretch others.", "Polar modes are given at their transverse frequencies, with only the Raman area that is scattered within about 15 cm⁻¹ of those. Their longitudinal and oblique waves scatter at other frequencies, and are left out of the lines, the total and the shares.", "The vibrations are calculated without spin–orbit coupling, which can shift them with such heavy atoms.", "Stability away from Γ wasn't calculated.", "The remaining notes are on the crystal's structure and ground state.", "The gap of a halide in r²SCAN is typically 25 to 35% too narrow, by our tests."], "caution": "Some of these results are doubtful; see the notes after them.", "structure": {"cell": {"a": 6.854, "c": 3.837}, "sites": [["Rb", "2c", "1/3", "2/3", 0], ["Th", "1b", 0, 0, 0.5], ["F", "3f", 0.2201, 0, 0], ["F", "3g", 0.6657, 0, 0.5]], "relaxed_in": "r²SCAN", "starting_structure": "a measured one from the Crystallography Open Database"}, "values": {"lines_allowed_by_symmetry": 10, "strongest_line_cm-1": 442, "strongest_line_percent_of_area": 31, "strongest_line_efficiency_1e-9_per_cm_per_sr": 15, "total_efficiency_1e-9_per_cm_per_sr": 49, "lines": [{"frequency_cm-1": 108, "symmetry": "E′", "area_percent_of_strongest": 22, "kinetic_energy_and_motion": "Rb 96%"}, {"frequency_cm-1": 117, "symmetry": "E′", "area_percent_of_strongest": 5, "kinetic_energy_and_motion": "Rb 66%, Th 22%"}, {"frequency_cm-1": 167, "symmetry": "E′", "area_percent_of_strongest": 38, "kinetic_energy_and_motion": "F 90%"}, {"frequency_cm-1": 182, "symmetry": "E″", "area_percent_of_strongest": 3, "kinetic_energy_and_motion": "F 100%"}, {"frequency_cm-1": 267, "symmetry": "E″", "area_percent_of_strongest": 78, "kinetic_energy_and_motion": "F 100%; stretches Th–F"}, {"frequency_cm-1": 268, "symmetry": "E′", "area_percent_of_strongest": 2, "kinetic_energy_and_motion": "F 83%, Th 17%"}, {"frequency_cm-1": 306, "symmetry": "E′", "area_percent_of_strongest": 29, "kinetic_energy_and_motion": "F 100%"}, {"frequency_cm-1": 332, "symmetry": "E′", "area_percent_of_strongest": 5, "kinetic_energy_and_motion": "F 90%; stretches Th–F"}, {"frequency_cm-1": 341, "symmetry": "A1′", "area_percent_of_strongest": 40, "kinetic_energy_and_motion": "F 100%; stretches Th–F"}, {"frequency_cm-1": 442, "symmetry": "A1′", "area_percent_of_strongest": 100, "kinetic_energy_and_motion": "F 100%; stretches Th–F"}], "optical_modes_by_where_symmetry_allows_them": {"Raman": "2A1′ + 2E″", "infrared": "3A2″", "Raman and infrared": "6E′", "neither Raman nor infrared": "A1″ + 2A2′"}, "mean_electronic_permittivity": 2.29}, "ground_state": {"method": "r²SCAN", "program": "dft", "energy_above_hull_meV_per_atom": 0, "magnetic_order": "none"}, "notes_on_the_results": {"notes": ["The line at 267 cm⁻¹ is 78% as strong as the strongest, so the calculation's error could make them change places.", "In the vibration at 442 cm⁻¹, with the largest move of an atom taken as 0.1 Å, the first-order changes of length include +0.06 to +0.10 Å for Th–F (2.29 to 2.44 Å long, and changing most at 2.29) and −0.07 to −0.04 Å for Rb–F (2.76 to 2.98 Å long, and changing most at 2.76).", "For the three strongest lines, the sites with at least 15% of the kinetic energy are: F1 (53%) and F2 (47%) in the A1′ line at 442 cm⁻¹; F1 (79%) and F2 (21%) in the E″ line at 267 cm⁻¹; F2 (53%) and F1 (47%) in the A1′ line at 341 cm⁻¹. An element's sites are numbered in the structure's order."]}, "run_times": {"this_property": ["r²SCAN DFPT Γ-point phonons, permittivity and Born charges with their ground state (9 atoms, 96 k-points, further k-points of its own for the field's response): 19 s on 16 vCPUs (AMD EPYC).", "r²SCAN DFPT Raman tensors and χ⁽²⁾ with their ground state (9 atoms, 36 k-points, 45-point k-mesh for the density and further k-points of its own for the field's response): 22 s on 16 vCPUs (AMD EPYC).", "Together these used 11 vCPU-minutes."]}}